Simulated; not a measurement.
{"step": "Si(CH3)2(OC(CH3)(CHC(CH3)(O)))* → Si(CH3)(OC(CH3)(CHC(CH3)(O)))* + CH3*", "face": "Mo(110)", "about": "Part of a network of reactions for the thermal atomic layer deposition of Mo on itself. The slab was cut from the crystal at rev-vdW-DF2's lattice (a = 3.149 Å), and is 6.7 Å thick, with its lowest 50% of atoms held. In rev-vdW-DF2's tests of this slab with Cl, CO and an adatom, a finer k-mesh than the energies' moved an energy of adsorption by up to 0.03 eV (1.5%), a wider cell (where the site was the same) by 0.02 eV (0.8%), and more held layers by 0.02 eV (0.9%), where the percentages are of those energies' mean size. ", "method": "Plane-wave PAW DFT in our DFT code. rev-vdW-DF2 made the structures and vibrations, from starts that learned potentials proposed, and r²SCAN+rVV10, optB88-vdW and RPBE are single points on those structures. optB88-vdW is close kin to rev-vdW-DF2, so their agreement shows little, and RPBE has no dispersion, so it binds large fragments too weakly. A star marks what is adsorbed. Each fragment is alone in its cell on a clean face, where a film that grows is crowded and rough. Energies are electronic, with no zero-point energy unless they say so. The slab is Mo100, with its lowest 50 atoms held, in a cell of 1.75 nm² by 25 Å, with a dipole correction. Its k-mesh is 2×2 shifted for structures and 3×3 for energies, which are extrapolated from a Gaussian smearing of 0.2 eV. Each energy had a search for lower electronic states. rev-vdW-DF2's also tested for a magnet, and the other methods have spin only where it found one. Wavenumbers are with the slab held still, so by the reduced mass the stretch of a bond to one of its atoms is too low, by up to about half where that atom is much the lighter. Reactants and products are each at their lowest found, and apart, from runs that aren't among those timed here. Atoms count as bonded within 1.22 times the sum of their covalent radii plus 0.1 Å, and hollows of different stacking aren't told apart.", "search": "The learned potential PET-MAD began 18 scans and 40 guesses with the bonds half made, and refined the lowest, which it also tried at 24 other places. Another learned potential climbed from 32 copies of the lowest tops. DFT tried 2 of the lowest paths, and a lower one may exist. Moves between sites and conformers are taken to be faster than the step. One calculator jumped between all these structures, which is the likely cause of any warning on its trajectory's energy.", "known_errors": ["Against 15 barriers of small molecules on Ru, Rh, Ir and NiAl, derived from measurements (three are those of functionals that match molecular beams, one of them RPBE), the mean absolute error was 0.41 eV (46% of the mean size) in rev-vdW-DF2, 0.50 (55%) in r²SCAN+rVV10, 0.35 (39%) in optB88-vdW and 0.16 (18%) in RPBE. On average rev-vdW-DF2 put the 7 from the gas 0.56 eV (77%) too low, the 5 splittings on the surface 0.29 eV (31%) too low and the 3 recombinations 0.28 eV (22%) too high. In rev-vdW-DF2, 29 differences between them of over 0.2 eV (0.87 on average) were 58% off, and 86% had the right sign. So rev-vdW-DF2 missed our pass mark (0.2 eV and 25%, with differences under 50% off and 85% right in sign). RPBE met it. Trends between faces are barely tested. No measured case had a halogen, a precursor or a large ligand, or was on Mo or a silicide.", "A random 162 steps were searched again on PET-MAD alone, about three times as hard and from another seed. In rev-vdW-DF2 its top was over 0.1 eV lower (about 14% of a typical barrier) in 24, and that much higher in 11. Only 10 of the lower ones were converged saddles that lead to the products, and those were at most 0.5 eV lower.", "As a test of the program alone, VASP made r²SCAN+rVV10 single points on the same structures for 1099 steps of smaller fragments without spin. Its barriers differed from our DFT code's by a mean 0.004 eV (0.6% of their mean size), and by at most 0.03."], "outcome": "The top is a saddle that was converged on DFT's forces, with a negative curvature along its mode. DFT relaxations from its two sides gave the structures before and after it. Those could stop at 0.05 eV/Å, so either may be a shelf and no true minimum.", "top_above_the_reactants_eV": {"rev-vdW-DF2": 0.45, "r²SCAN+rVV10": 0.46, "optB88-vdW": 0.5, "RPBE": 0.56, "range": "0.11 eV, 22% of their mean size (0.05 eV without RPBE)"}, "reaction_energy_eV": {"rev-vdW-DF2": -0.39, "r²SCAN+rVV10": -0.47, "optB88-vdW": -0.31, "RPBE": -0.35, "range": "0.16 eV, 42% of their mean size (0.16 eV without RPBE)", "signs": "agree"}, "rates": {"about": "By transition-state theory, at kT/h over the highest in free energy of the top and the two sides, with no tunnelling, diffusion or count of equivalent paths. Where two fragments meet, a constant is per site, and is to be multiplied by both coverages. The adsorbate's atoms vibrate harmonically on a rigid slab, with imaginary modes and those under 50 cm⁻¹ raised to that, which understates the entropy of what is loosely bound.", "°C": [200, 300, 400], "forward": {"rev-vdW-DF2_zero_point_change_to_the_top_eV": -0.05, "rev-vdW-DF2_prefactor_over_the_top_at_300_°C_per_s": "4.6e+12", "log10_rate_constant_per_s": {"rev-vdW-DF2": [8.3, 9.1, 9.7], "r²SCAN+rVV10": [8.2, 9.0, 9.6], "optB88-vdW": [7.8, 8.7, 9.3], "RPBE": [7.2, 8.2, 8.9], "range": [1.1, 0.9, 0.8], "range_without_RPBE": [0.5, 0.4, 0.4]}}, "backward": {"rev-vdW-DF2_zero_point_change_to_the_top_eV": 0.03, "rev-vdW-DF2_prefactor_over_the_top_at_300_°C_per_s": "3.8e+12", "log10_rate_constant_per_s": {"rev-vdW-DF2": [3.3, 4.9, 6.1], "r²SCAN+rVV10": [2.3, 4.1, 5.4], "optB88-vdW": [3.6, 5.2, 6.3], "RPBE": [2.6, 4.3, 5.6], "range": [1.3, 1.1, 0.9], "range_without_RPBE": [1.3, 1.1, 0.9]}}}, "in_rev-vdW-DF2": {"apart": {"Si(CH3)2(OC(CH3)(CHC(CH3)(O)))*": "C to 1 Mo (×2); O to 2 Mo (×2); C to 2 Mo; Si to 3 Mo", "CH3*": "C to 3 Mo", "Si(CH3)(OC(CH3)(CHC(CH3)(O)))*": "Si to 4 Mo; O to 2 Mo (×2); C to 1 Mo (×2); C to 2 Mo"}, "along_the_path": {"before": {"eV_against_the_top_on_the_structures_mesh": -0.46, "parting_Si15–C20_Å": 1.91, "bonded": "C to 1 Mo (×2); O to 2 Mo (×2); C to 2 Mo; Si to 3 Mo"}, "top": {"eV_against_the_top_on_the_structures_mesh": 0.0, "parting_Si15–C20_Å": 2.26, "bonded": "C to 1 Mo (×3); O to 2 Mo (×2); C to 2 Mo; Si to 3 Mo"}, "after": {"eV_against_the_top_on_the_structures_mesh": -0.4, "parting_Si15–C20_Å": 3.0, "bonded": "C to 1 Mo (×2); O to 2 Mo (×2); C to 2 Mo (×2); Si to 3 Mo; H to 1 Mo"}}, "at_the_top": {"bonds_to_the_slab_Å": {"C5–Mo(s)": [2.23], "O6–Mo(s)": [2.12, 2.18], "C7–Mo(s)": [2.46, 2.52], "C9–Mo(s)": [2.24], "O14–Mo(s)": [2.23, 2.28], "Si15–Mo(s)": [2.52, 2.59, 2.7], "C20–Mo(s)": [2.44]}, "own_bonds_Å": {"C1–C5": 1.51, "C5–O6": 1.41, "C5–C7": 1.46, "C7–C9": 1.48, "C9–C10": 1.51, "C9–O14": 1.48, "O14–Si15": 1.84, "Si15–C16": 1.88, "Si15–C20": 2.26}, "bader_charge_e": -1.72, "bader_charges_e": {"C1": 0.04, "C5": 0.31, "O6": -1.08, "C7": -0.24, "C9": 0.15, "C10": 0.03, "O14": -1.26, "Si15": 1.35, "C16": -0.71, "C20": -0.49}, "work_function_eV": {"clean": 4.84, "with_it": 4.1}, "d_band_centre_of_the_bonded_atoms_when_clean_eV": -0.2, "largest_move_of_a_slab_atom_Å": 0.16, "wavenumbers_cm-1": "274i 105 114 121 132 146 158 167 183 185 203 210 223 236 251 265 266 286 327 356 359 393 413 463 488 534 617 624 682 699 701 758 760 765 836 885 971 995 1007 1033 1101 1157 1203 1209 1225 1314 1344 1347 1350 1390 1397 1403 1404 1419 1424 1429 2547 2888 2897 2930 2943 2944 2970 3002 3011 3021 3024 3032 3035", "structure_Å": "C1 0.00 0.00 3.16; H2 -0.18 0.56 4.10; H3 -0.11 -1.07 3.37; H4 1.04 0.19 2.85; C5 -0.96 0.45 2.09; O6 -0.74 1.77 1.66; C7 -2.35 -0.02 2.15; H8 -2.44 -0.93 2.75; C9 -3.63 0.71 2.07; C10 -4.60 0.50 3.22; H11 -4.20 0.90 4.16; H12 -5.57 0.98 3.00; H13 -4.78 -0.58 3.34; O14 -3.44 2.15 1.78; Si15 -4.09 3.86 2.01; C16 -4.50 3.96 3.84; H17 -5.43 3.41 4.03; H18 -3.70 3.56 4.47; H19 -4.67 5.02 4.10; C20 -2.01 4.68 2.30; H21 -1.01 5.09 1.98; H22 -2.33 5.47 3.00; H23 -1.75 3.76 2.86; Mo(s) -1.10 -0.54 0.10; Mo(s) -2.00 2.24 0.01; Mo(s) 0.72 2.09 0.07; Mo(s) -3.80 -0.38 0.12; Mo(s) -4.77 2.19 -0.02; Mo(s) -5.63 4.72 0.11; Mo(s) -2.88 4.82 0.03"}}, "notes": ["Whatever has over nine atoms other than H is in a wider cell than the rest. Each energy is taken against its own cell's clean slab."], "run_times": ["a search for a fragment's poses with the learned potential PET-MAD (123 atoms): 888 s on 16 vCPUs (AMD EPYC).", "a search for a step's saddles with the learned potential PET-MAD (123 atoms): 1,964 s on 16 vCPUs (AMD EPYC).", "rev-vdW-DF2 search for a saddle and its ends in our DFT code, with the learned potential PET-MAD choosing the steps, 2 runs (123 atoms): 1,211 to 2,761 s each on 16 vCPUs (Intel Xeon).", "rev-vdW-DF2 relaxation of a slab in our DFT code (100 atoms): 112 s on 16 vCPUs (AMD EPYC).", "rev-vdW-DF2 single point on a slab in our DFT code, with a search for lower electronic states, 2 runs (100 atoms): 64 to 610 s each on 16 vCPUs (AMD EPYC).", "r²SCAN+rVV10 single point on a slab in our DFT code, with a search for lower electronic states, 2 runs (100 to 123 atoms): 253 to 950 s each on 16 vCPUs (AMD EPYC).", "optB88-vdW single point on a slab in our DFT code, with a search for lower electronic states, 2 runs (100 to 123 atoms): 78 to 122 s each on 16 vCPUs (AMD EPYC).", "RPBE single point on a slab in our DFT code, with a search for lower electronic states, 2 runs (100 to 123 atoms): 63 to 261 s each on 16 vCPUs (AMD EPYC, Intel Xeon).", "searches for saddles and their ends with a learned potential, and not DFT (123 atoms): 25 s on one shared H100.", "a run of our DFT code that needed more memory (123 atoms): 837 s on 16 vCPUs (Intel Xeon).", "rev-vdW-DF2 single point on a slab in our DFT code, with a search for lower electronic states (123 atoms): 450 s on 32 vCPUs (Intel Xeon).", "rev-vdW-DF2 force constants of an adsorbate by finite differences in our DFT code, 4 runs (123 atoms): 1,156 to 3,453 s each on 16 vCPUs (AMD EPYC, Intel Xeon)."]}